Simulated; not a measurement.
{"formula": "Na2Te", "space_group": "Fm-3m", "property": "the band gap in LAK, TASK, mTASK or HLE17, semilocal stand-ins for a hybrid", "method": {"name": "a meta-GGA made for gaps, starting from the crystal as relaxed in r²SCAN+rVV10", "program": "VASP 6.6.1", "settings": {"functional": "TASK"}, "run_in": "TASK", "in_general": "Each meta-GGA is self-consistent on the ground state's structure and magnetic order, without spin–orbit coupling. In our tests against measured gaps, mean errors for s–p semiconductors and wide-gap insulators were: TASK +0.1 and −0.5 eV, mTASK +0.4 and +0.5, LAK −0.2 and −2.4, HLE17 −0.3 and −1.7, and r²SCAN −0.6 and −2.5. All were low for oxides with empty d shells, and TASK averaged −0.7 in oxides and fluorides. VASP gives the levels, and our own scripts find the band edges. Any check in GPAW calls Libxc through a wrapper of our own for LAK and HLE17, and makes some of its PAW files afresh.", "caveats": ["Where Na or a heavier alkali is a main cation, and any other metal is Bi or of groups 1 and 2, TASK can make a gap far too wide."]}, "notes": ["Where Na or a heavier alkali is a main cation, and any other metal is Bi or of groups 1 and 2, TASK can make a gap far too wide. TASK gives CsK₂Sb 2.9 eV, for a measured 1.2 (as quoted by Aryal et al., 2025). In our 19 such crystals to which r²SCAN gives under 3.5 eV, TASK lay 1.1 eV over HSE06 on average, though HSE06 may itself be too low."], "values": {"band_gap_in_TASK_in_eV": 4.62, "excess_of_the_least_direct_gap_over_the_band_gap_in_TASK_in_eV": 0}, "structure": {"cell": {"a": 7.239}, "sites": [["Na", "8c", 0.25, 0.25, 0.25], ["Te", "4a", 0, 0, 0]], "relaxed_in": "r²SCAN+rVV10", "starting_structure": "a measured one from the Crystallography Open Database"}, "notes_on_the_results": {"notes": ["Band gap in TASK, by VASP, on the structure that r²SCAN+rVV10 gave: 4.62 eV, direct, at Γ.", "Band gap in r²SCAN+rVV10 itself, by our DFT code in the ground state: 2.64 eV, direct, at Γ."]}, "run_times": {"this_calculation": ["VASP, TASK ground state and band-edge search (3 atoms, 5×5×5 k-mesh): 66 s on 16 vCPUs (AMD EPYC)."]}}